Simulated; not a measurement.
{"film": "amorphous InGaZnO₄ of low density (5.24 g/cm³)", "defect": "one added F", "series": "Added F atoms in amorphous InGaZnO₄ of low density (5.24 g/cm³), from site to site", "method": "Plane-wave PAW DFT in our DFT code, at the one k-point (¼, ¼, ¼) and at the film's own fixed lattice. r²SCAN found the structures, with the middle of a smooth cutoff at 330 eV in the searches and then at 540 eV. HSE06, DD-PBE0 and HISS are single points at those structures, at 510 eV. DD-PBE0 has 1/ε∞ = 0.307 of exact exchange, by the film's calculated ε∞, and HISS is a double range-separated hybrid. An even number of electrons was relaxed without spin, and then tested for a lower magnetic state in r²SCAN, but not in the hybrids. \"HSE06, relaxed\" is no single point, but has each structure converged again in HSE06. At each charge DFT relaxed starting structures about the site. Where a first round of those gave a form of the wanted sort, with an even number of electrons, a learned potential proposed more. The lowest form of that sort was taken, which needn't be the lowest in the cell. Where hops were searched, it then settled, step by step, into any lower minimum that it reaches with its charge kept, either over less than 0.2 eV or, if that minimum is no hop away, by a way no higher than its lowest hop. The film wasn't annealed about it. Only the ion F⁻ was searched, between the film's atoms or in the place of an O that it pushes out. The first starts lay within about 3.5 Å of the chosen O, and were followed wherever they relaxed to. A formation energy has the Fermi level at the same method's conduction edge, counts F from ½F₂ at rest, and has Kumagai and Oba's correction for a charge's images. The edges are from a 2×2×2 mesh through Γ. Electrons that spread over more than a quarter of the atoms are the band's, and give no value. Atoms' charges and spins, lengths and harmonic wavenumbers are r²SCAN's, the last with all but the defect's own atoms held. A free energy adds the ideal gases, those atoms' modes and an O₂'s spin states, less the chosen O's three modes for each O of the film that those atoms include or replace, and no other change in the film's vibrations or edges. To see whether the glass itself had relaxed, each of r²SCAN's forms was undone and relaxed, which can miss a gain. A form one hop away wasn't, and may include one. It's the end of a hop that was recorded, and others may end lower. In, Ga and Zn count as bonded to O, F or N within 2.65, 2.35 and 2.5 Å, and to Cl within 0.35 more. Two anions are bonded within 2.1 Å, or 2.3 with Cl. A metal's count of O leaves out an added O₂. Its bond to O is broken or made if it passes that length by 0.15 Å on both sides. Coordinates are in Å from the middle of the defect's anions, or from the O that has most of a lone hole, as are a form's distances to the chosen site and to other forms. The film's change leaves out any atom that is added or taken out, with its bonds.", "film's_making": "The film is modelled by 8 cubic, periodic and stoichiometric cells of 168 atoms, with no surface and no hydrogen of their own. A learned potential cooled each from a melt, at 10 K/ps from 1,900 to 700 K, in a swollen box that it then released, which left it less dense, with wider voids. r²SCAN relaxed the cells to zero pressure, though a cube keeps a shear stress of about 1 GPa, and aged them: it put a vacancy (neutral, and +2) or a proton at each O, or a hydride beside each metal atom, relaxed, undid that and relaxed again, and kept any form that was over 0.04 eV lower with no O–O or metal–metal bond. A wider search can still find lower ones. A sputtered or ALD film isn't made so, and its structure may differ.", "known_errors": "At 30 sites of ten such defects in three compositions, r²SCAN's search was repeated with up to twice the starts and other random shakes. Of their 55 forms, 51 kept their energy within 0.05 eV. The other four differed by 0.3 to 0.5 eV (20 to 35% of r²SCAN's mean gap), two each way, so a search can miss a lower form. In cells four times as large, relaxed again in r²SCAN at the lower cutoff and with no new search, 55 formation energies moved by 0.13 eV, and 39 levels by 0.12 (root mean squares; both about 9% of that gap). Those of charged added O, of two holes and of two trapped electrons moved by up to 0.5. At the same structures, 16 r²SCAN levels differed in VASP by 0.04 eV, and 47 formation energies by 0.08 (root mean squares; 3 and 6% of that gap).", "lab_check": "No energy or level of this defect in an amorphous film was compared with a measurement, so those and their trends with composition are unchecked. In crystals, the enthalpies of making ZnF₂ and GaF₃ from their metals' oxides and F₂, with O₂ given off, were compared with measured ones, at 298 K and with r²SCAN's harmonic modes. HSE06's were 2.5% off (0.05 eV for each F; a root mean square), within our bar of 0.2 eV, r²SCAN's and DD-PBE0's 3%, and HISS's 6%. HSE06's gap of amorphous InGaZnO₄ is 21% under measured ones, and DD-PBE0's and HISS's are 8 to 9% over.", "cell": {"atoms": "In24 Ga24 Zn24 O96", "side_Å": 13.49, "film's_density_g/cm³": 5.24}, "site": "cell 6, site 159, an O that was chosen at random, apart from its cell's others", "cell's_gap_eV": {"r²SCAN": 1.4, "HSE06": 2.55, "DD-PBE0": 3.81, "HISS": 3.44, "HSE06, relaxed": 2.63}, "calculated_static_permittivity_in_the_correction": 10.0, "charges": [{"charge": "−1", "starting_structures": "45", "it_is": "a fluoride ion", "its_anions": [{"atom": "F", "its_metals_(and_how_many_O_each_has)": "Ga at 1.96 Å (4 O), In at 2.38 Å (5 O), In at 2.54 Å (5 O)", "Bader_charge_e": -0.81}], "from_the_chosen_site_Å": 3.16, "film's_change": {"furthest_move": "O by 0.46 Å", "bonds_broken": "1 Zn–O"}, "atoms_within_3.5_Å_xyz": "F 0.00 0.00 0.00; Ga -1.44 0.54 -1.21; In 1.27 -0.64 1.91; In 1.93 0.29 -1.64; O 0.01 0.77 -2.44; O -2.46 0.47 0.50; O 2.54 -0.52 0.32; O -0.59 -1.05 2.68; In -1.50 0.74 2.43; O 0.77 1.56 2.55; O 1.08 2.88 -0.42; O 0.66 -2.86 -1.21; O -2.73 -0.46 -1.99; Zn -0.13 2.85 -1.92; O -2.02 2.49 -1.39", "its_own_atoms'_wavenumbers_cm⁻¹": [385, 263, 125], "formation_energy_eV": {"r²SCAN": -3.29, "HSE06": -3.19, "DD-PBE0": -3.75, "HISS": -3.71, "HSE06, relaxed": -3.23}, "of_which_the_images'_correction_in_r²SCAN_eV": 0.14, "to_add_for_a_free_energy_eV": {"against": "1 bar of F₂", "100 °C": 0.31, "250 °C": 0.42}}], "note_on_the_runs": "A run of rough relaxations has up to four, with the time of all and the steps of the longest.", "run_times": ["rough r²SCAN relaxations of a search, in our DFT code, 13 runs (168 to 169 atoms): 119 to 1,880 s each on 4 vCPUs (AMD EPYC, Intel Xeon).", "relaxations with a learned potential, and not DFT (169 atoms): 7 s on one shared H100.", "r²SCAN relaxation and single point, in our DFT code, 2 runs (168 to 169 atoms): 207 to 252 s each on 8 vCPUs (AMD EPYC).", "single points in HSE06, DD-PBE0, HISS, with the search for lower states, in our DFT code (169 atoms): 73 s on one H100.", "HSE06 relaxation and single point, in our DFT code (169 atoms): 26 s on one H100.", "r²SCAN force constants by finite differences, in our DFT code, 2 runs (168 to 169 atoms): 420 to 992 s each on 8 vCPUs (AMD EPYC, Intel Xeon).", "the molecule F₂ in each method, with its modes, in our DFT code (2 atoms): 117 s on 8 vCPUs (AMD EPYC).", "rough r²SCAN relaxations of a search, in our DFT code (168 atoms): 49 s on 8 vCPUs (AMD EPYC).", "single points in HSE06, DD-PBE0, HISS, with the search for lower states, in our DFT code (168 atoms): 39 s on one H200.", "HSE06 relaxation and single point, in our DFT code (168 atoms): 30 s on one H200.", "single points in r²SCAN, HSE06, DD-PBE0, HISS, with the search for lower states, in our DFT code (168 atoms): 127 s on one H200.", "single points in HSE06, with the search for lower states, in our DFT code (168 atoms): 37 s on one H200."]}